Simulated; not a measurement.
{"formula": "CsCrP2Se2S5", "space_group": "C2", "property": "magnetic ground state among collinear orders", "method": {"name": "r²SCAN+rVV10", "program": "dft", "known_error": "On insulators without a U in our tests, it told rightly whether a magnet has a net moment or is an antiferromagnet in 124 of 135, missed measured ordered moments by 0.4 μB on average, and gave an order to 9 of 22 that really have none. Its competing phases and elements may have used any of our builds. Put on one zero, their energies agreed within 0.13 meV per atom in nine of ten, but about one magnetic run in fifty ended in another state."}, "notes": ["The moments are spins alone, and a site's is that within a sphere whose radius is about 0.4 of its atom's shortest bond.", "Without a U, the gap in r²SCAN+rVV10 of a compound with moments on an open d shell can be several times too narrow."], "caution": "Some of these results are doubtful; see the notes after them.", "structure": {"cell": {"a": 8.761, "b": 9.71, "c": 6.742, "beta": 97.43}, "sites": [["Cs", "2a", 0, 0, 0], ["Cr", "2b", 0, 0.604, 0.5], ["P", "4c", 0.1984, 0.259, 0.5752], ["Se", "4c", 0.1572, 0.6297, 0.2119], ["S", "2b", 0, 0.13, 0.5], ["S", "4c", 0.1411, 0.4329, 0.7112], ["S", "4c", 0.1817, 0.7735, 0.6608]], "relaxed_in": "r²SCAN+rVV10", "starting_structure": "a calculated one from the Open Quantum Materials Database"}, "values": {"magnetic_order": "antiferromagnetic", "kind_of_order_is_decided_in_this_method": true, "net_moment_μB_per_formula_unit": 0.0, "site_moments_μB": {"Cr": [2.74, -2.74]}, "list_of_orders": [{"order": "the ground state's order (spins opposed in all of the Cr–Cr pairs at 6.54 Å and none at 6.74 Å)", "energy_meV_per_magnetic_atom": -5.7}, {"order": "spins opposed in all of the Cr–Cr pairs at 6.54 Å and all at 6.74 Å", "energy_meV_per_magnetic_atom": -5.7}, {"order": "spins opposed in half of the Cr–Cr pairs at 6.54 Å and none at 6.74 Å", "energy_meV_per_magnetic_atom": -3.8}, {"order": "spins opposed in half of the Cr–Cr pairs at 6.54 Å and all at 6.74 Å", "energy_meV_per_magnetic_atom": -3.6}, {"order": "parallel spins", "energy_meV_per_magnetic_atom": 0}]}, "ground_state": {"method": "r²SCAN+rVV10", "program": "dft", "energy_above_hull_meV_per_atom": 3}, "notes_on_the_results": {"notes": ["By their coarse meshes of k-points, the list's energies can be several meV off.", "Spins are opposed in all of the Cr–Cr pairs at 6.54 Å and in none at 6.74 Å. The spins form alternating (010) layers, 4.9 Å apart. With its spins parallel, the net moment is 3.00 μB per formula unit, which counts the spin outside the spheres too.", "This is the lowest state found from seven collinear starts. The list's distances and energies, per Cr, are from rougher runs with fewer k-points, on the structure relaxed from parallel spins. With the full k-points, and relaxed only where that promised a gain, this state lies 5.6 meV per Cr below parallel spins. Relaxing this order promised next to no gain, so its structure is the one to which the parallel start relaxed. The list leaves out further states, from 0.0 up."]}}